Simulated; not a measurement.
{"formula": "Li4TiSnO6", "space_group": "C2", "property": "Mössbauer parameters", "of": {"nucleus": "119Sn"}, "method": {"name": "r²SCAN", "program": "dft", "known_error": "In our tests its isomer shifts missed 27 measured ones by 0.12 mm/s on average, and its splittings were typically a quarter off, and too large for tin(II)."}, "notes": ["The parameters are for atoms at rest. Velocities are for the γ ray of 23.87 keV. The splitting has the sign of eQVzz, for the excited level's tabulated quadrupole moment Q of −132 mb (Stone, IAEA, INDC(NDS)-0833, 2021).", "The isomer shift is against CaSnO₃ or SnO₂, from the density at the nucleus by a straight line that is fitted to the measured shifts of 27 sites. How well it ranks similar crystals hasn't been tested.", "Spin–orbit coupling is left out, which can move the gradients at and beside Sn. In our tests it moved some heavy elements' by next to nothing, and Bi's in Bi₂Se₃ by over half.", "The remaining notes are on the crystal's structure and ground state.", "In a wide-gap oxide of Ti, V, Nb, Ta, Mo or W, the gap in r²SCAN is typically 0 to 15% below the measured edge of absorption, by our tests."], "structure": {"cell": {"a": 5.188, "b": 8.97, "c": 5.151, "beta": 109.72}, "sites": [["Li", "2a", 0, 0, 0], ["Li", "2a", 0, 0.3155, 0], ["Li", "2a", 0, 0.6757, 0], ["Li", "2b", 0, 0.1617, 0.5], ["Ti", "2b", 0, 0.8303, 0.5], ["Sn", "2b", 0, 0.495, 0.5], ["O", "4c", 0.2232, 0.6666, 0.7356], ["O", "4c", 0.2373, 0.8345, 0.2703], ["O", "4c", 0.2441, 0.9802, 0.7309]], "relaxed_in": "r²SCAN", "starting_structure": "a calculated one from the Open Quantum Materials Database"}, "values": {"sites": {"Sn": {"isomer_shift_mm_per_s": 0.15, "quadrupole_splitting_mm_per_s": -0.19, "Vzz_1e21_V_per_m2": 2.3, "asymmetry": 0.3, "Vzz_axis": "at 60° to its shortest bond (to O)"}}}, "ground_state": {"method": "r²SCAN", "program": "dft", "energy_above_hull_meV_per_atom": 31, "magnetic_order": "none"}, "notes_on_the_results": {"notes": ["By Löwdin's projections, Sn's valence shell holds 0.81 s and 1.58 p electrons, of which the p orbital along the axis of Vzz holds 0.52 electrons, and the two across it 0.53 each on average. These counts move charge from anions to cations, so they compare only between sites with like neighbours, and to about 0.03 electron. In our tests an imbalance of under 0.2 electron followed the gradient poorly. In a few test crystals an s electron was worth about +3.6 mm/s of shift, and a p electron −0.4."]}, "run_times": {"this_property": ["r²SCAN single point with electric field gradients (12 atoms, 7×7×7 k-mesh): 36 s on 4 vCPUs (Intel Xeon).", "r²SCAN single point (12 atoms, 7×7×7 k-mesh): 38 s on 4 vCPUs (Intel Xeon).", "Together these used 4.9 vCPU-minutes."]}}